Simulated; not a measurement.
{"series": "Core levels after a step on several surfaces: Si₂H₆ dissociates at its bond to SiH₃", "what_changes": "the surface", "about": "These values are gathered from the members' own records, and the series may have further members that aren't given here. A pair of members is compared in the methods that have both. The methods disagree on it if two put it in opposite orders, each by more than any stated margin, and it's otherwise too close to tell if one is within that margin. Signs are counted likewise. A percentage is null where the mean size is within the margin. Agreement between methods doesn't show that they're right.", "quantities": [{"quantity": "Si 2p3/2 binding energy from the Fermi level, in eV", "methods_and_checks": ["Plane-wave PAW DFT in VASP 6.6.1, as the difference of total energies with and without a core hole, corrected on a surface for the hole's periodic images. Each functional takes the same structure, which r²SCAN+rVV10 in our DFT code relaxed, mostly from a learned potential's proposal. Each element's binding energies are tied to one measured line, so the functionals' agreement on their size shows little, and it's their changes between members that test them. The runs have a frozen core, and on our test molecules r²SCAN's 2p shifts of Al, Si, P and S were on average 6 to 7% larger than all-electron PySCF's, by up to 0.6 eV, and some metals' were off by as large a share or more. A small shift whose initial- and final-state parts nearly cancel can be off by a larger one. A member with unlike atoms of an element gives the sort that its note names. Unless the quantity names an element, that atom can be of another element from one member to the next, as the one that binds comes first. Outside metals each face has its own zero, its vacuum level, so a change of binding energy between faces includes that of their potentials, and spectra wouldn't show it as it stands. Members can differ in their site and coverage, and their own records have the known errors."], "members": [{"member": "bare Mo(110)", "note": "2p3/2 of Si in SiH3, bonded to 3 H, and to 3 Mo of the surface; its sort is unchecked against measurements", "r²SCAN": 99.76, "RPBE": 99.81, "PBEsol": 99.85}, {"member": "bare Ta(110)", "note": "2p3/2 of Si in SiH3, bonded to 3 H, and to 3 Ta of the surface; its own record has a doubt; its sort is unchecked against measurements", "r²SCAN": 99.42, "RPBE": 99.5, "PBEsol": 99.54}, {"member": "bare TiN(100)", "note": "2p3/2 of Si in SiH3, bonded to 3 H, and to N of the surface; its sort is unchecked against measurements", "r²SCAN": 101.82, "RPBE": 101.69, "PBEsol": 101.62}], "agreement": {"margin": 0.1, "all methods": {"on_each_member's_sign": {"agree": 3, "disagree": 0}, "on_each_pair's_order": {"agree": 3, "disagree": 0}}, "RPBE against r²SCAN": {"on_each_member's_sign": {"agree": 3, "disagree": 0}, "on_each_pair's_order": {"agree": 3, "disagree": 0}, "mean_difference": 0.0, "mean_absolute_difference_as_percent_of_the_mean_size": 0.1, "mean_absolute_difference_in_changes_between_members_as_percent_of_their_mean_size": 8.7}, "PBEsol against r²SCAN": {"on_each_member's_sign": {"agree": 3, "disagree": 0}, "on_each_pair's_order": {"agree": 3, "disagree": 0}, "mean_difference": 0.00333, "mean_absolute_difference_as_percent_of_the_mean_size": 0.1, "mean_absolute_difference_in_changes_between_members_as_percent_of_their_mean_size": 13.3}}}, {"quantity": "shift from the substrate's own line, of a surface atom that the species has changed, in eV", "methods_and_checks": ["Plane-wave PAW DFT in VASP 6.6.1, as the difference of total energies with and without a core hole, corrected on a surface for the hole's periodic images. Each functional takes the same structure, which r²SCAN+rVV10 in our DFT code relaxed, mostly from a learned potential's proposal. Each element's binding energies are tied to one measured line, so the functionals' agreement on their size shows little, and it's their changes between members that test them. The runs have a frozen core, and on our test molecules r²SCAN's 2p shifts of Al, Si, P and S were on average 6 to 7% larger than all-electron PySCF's, by up to 0.6 eV, and some metals' were off by as large a share or more. A small shift whose initial- and final-state parts nearly cancel can be off by a larger one. A member with unlike atoms of an element gives the sort that its note names. Unless the quantity names an element, that atom can be of another element from one member to the next, as the one that binds comes first. Outside metals each face has its own zero, its vacuum level, so a change of binding energy between faces includes that of their potentials, and spectra wouldn't show it as it stands. Members can differ in their site and coverage, and their own records have the known errors."], "members": [{"member": "bare Mo(110)", "note": "3d5/2 of surface Mo bonded to 10 Mo, and to 2 Si of the species; its sort is unchecked against measurements", "r²SCAN": -0.17, "RPBE": -0.19, "PBEsol": -0.2}, {"member": "bare Ta(110)", "note": "4f7/2 of surface Ta bonded to 10 Ta, and to 2 Si of the species; its own record has a doubt; its sort is unchecked against measurements", "r²SCAN": 0.06, "RPBE": 0.06, "PBEsol": 0.05}, {"member": "bare TiN(100)", "note": "2p3/2 of surface Ti bonded to 5 N, and to Si of the species; its sort is unchecked against measurements", "r²SCAN": -0.04, "RPBE": -0.09, "PBEsol": -0.11}], "agreement": {"margin": 0.1, "all methods": {"on_each_member's_sign": {"agree": 1, "disagree": 0, "too_close_to_tell": 2}, "on_each_pair's_order": {"agree": 1, "disagree": 0, "too_close_to_tell": 2}}, "RPBE against r²SCAN": {"on_each_member's_sign": {"agree": 1, "disagree": 0, "too_close_to_tell": 2}, "on_each_pair's_order": {"agree": 1, "disagree": 0, "too_close_to_tell": 2}, "mean_difference": -0.0233, "mean_absolute_difference_as_percent_of_the_mean_size": null, "mean_absolute_difference_in_changes_between_members_as_percent_of_their_mean_size": 21.7}, "PBEsol against r²SCAN": {"on_each_member's_sign": {"agree": 1, "disagree": 0, "too_close_to_tell": 2}, "on_each_pair's_order": {"agree": 1, "disagree": 0, "too_close_to_tell": 2}, "mean_difference": -0.0367, "mean_absolute_difference_as_percent_of_the_mean_size": null, "mean_absolute_difference_in_changes_between_members_as_percent_of_their_mean_size": 26.1}}}]}